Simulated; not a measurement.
{"formula": "CaTiO3", "space_group": "Pnma", "property": "spin–orbit splittings at the band edges", "method": {"name": "r²SCAN with spin–orbit coupling", "program": "dft", "known_error": "In our tests on 11 semiconductors with no atom heavier than tellurium, r²SCAN's split-off energies were typically 5% under the measured ones (in Carrier and Wei, arXiv:cond-mat/0403409), while its gaps are usually too narrow, and its spin splittings have had only one test against measurement (Sakano et al., arXiv:1205.3005)."}, "notes": ["The bands, and so the gap, were made self-consistent with spin–orbit coupling, with no atom moved.", "The crystal has an inversion, which with time reversal keeps every level twofold, so no band's spins are split.", "The remaining notes are on the crystal's structure and ground state.", "The gap in r²SCAN is typically 20 to 30% too narrow, by our tests."], "values": {"r²SCAN_gap_without_the_coupling_eV": 2.83, "r²SCAN_gap_with_the_coupling_eV": 2.81, "valence_top_at": "Γ", "conduction_bottom_at": "Γ", "valence_spin_splitting_meV": 0, "valence_spin_splitting_coefficient_α_eV_Å": 0, "conduction_spin_splitting_meV": 0, "conduction_spin_splitting_coefficient_α_eV_Å": 0}, "measured": ["The measured band gap is 3.5 eV, at an unstated temperature, taken here to be of the form with space group Pnma (quoted by Rödel et al., arXiv:1705.10755, 2017).", "A measured gap includes the effects of vibrations and of spin–orbit coupling, which usually narrow it, and an optical one is lower again by the exciton's binding. Where the gap is indirect, a value that isn't said to be direct or indirect may be the lowest direct gap.", "Measured: band gap 3.5 eV (orthorhombic perovskite).", "Measured: band gap 3.5 eV (approximate value).", "Measured: band gap 3.5 eV (powder)."], "structure": {"cell": {"a": 5.451, "b": 7.624, "c": 5.362}, "sites": [["Ca", "4c", 0.0419, 0.25, 0.4912], ["Ti", "4a", 0, 0, 0], ["O", "4c", 0.481, 0.25, 0.5768], ["O", "8d", 0.21, 0.5403, 0.7094]], "relaxed_in": "r²SCAN", "starting_structure": "a measured one from the Crystallography Open Database"}, "ground_state": {"method": "r²SCAN", "program": "dft", "energy_above_hull_meV_per_atom": 0, "magnetic_order": "none"}, "notes_on_the_results": {"notes": ["Without the coupling, neither edge is a threefold level that lies clear of the other bands, so no split-off energy is given."]}, "run_times": {"this_property": ["r²SCAN+SOC single point with band energies (20 atoms, 36 k-points, with a search for the band edges): 3.9 min on 16 vCPUs (Intel Xeon)."]}}